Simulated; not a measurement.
{"formula": "Cu2RhTe4", "space_group": "Imma", "property": "band gap", "method": {"name": "HSE06, without phonons or spin–orbit coupling", "program": "dft", "known_error": "In our tests HSE06 closed several narrow gaps, of up to 0.3 eV, and an optical one of 0.75 eV. A zero can also be false where the real crystal has a lower symmetry."}, "notes": ["The calculation keeps the crystal's symmetry, so it could miss a gap that needs orbitals or charges to order, or atoms to pair."], "values": {"band_gap_eV": 0.0, "band_gap_with_spin_orbit_eV": null}, "structure": {"cell": {"a": 7.66, "b": 7.862, "c": 11.138}, "sites": [["Cu", "4c", 0.25, 0.25, 0.25], ["Cu", "4e", 0, 0.25, 0.6321], ["Rh", "4a", 0, 0, 0], ["Te", "8h", 0, 0.0142, 0.237], ["Te", "8i", 0.232, 0.25, 0.0073]], "relaxed_in": "r²SCAN", "starting_structure": "a calculated one from the Alexandria database"}, "ground_state": {"method": "r²SCAN", "program": "dft", "energy_above_hull_meV_per_atom": 60, "band_gap_eV": 0.0, "band_gap_with_spin_orbit_eV": 0.0, "magnetic_order": "none"}, "notes_on_the_results": {"notes": ["HSE06 with spin–orbit coupling wasn't run, since so plain a metal would have no gap with it either."]}, "run_times": {"this_property": ["HSE06 single point with band energies (14 atoms, 48 k-points, bands at 7 k-points): 60 s on 16 vCPUs (Intel Xeon).", "HSE06 single point (14 atoms, 48 k-points): 47 s on 16 vCPUs (Intel Xeon).", "Together these used 29 vCPU-minutes."]}}